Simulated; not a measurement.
{"formula": "C5H6N3NaO7", "space_group": "P2_1/m", "property": "refractive index and optical absorption", "method": {"name": "r²SCAN+rVV10 by independent particles, moved to HSE06's gap, without excitons, local fields, phonons or spin–orbit coupling", "program": "dft", "known_error": "In our tests on 54 crystals with direct gaps over 1.2 eV, it missed the refractive index measured below the gap by 3% on average, while Abbe numbers were about a quarter too high, and absorption near the edge was often only half the measured."}, "notes": ["Local fields would lower the index and the absorption most for light polarised perpendicular to its layers. In our tests on four layered semiconductors, that index less the one within the layers was 0.2 to 0.6 too high, so a large birefringence may be half the real one, and a small one many times too small or of the wrong sign.", "The onsets share the error of HSE06's gap. In our tests on 150 semiconductors to which it gave 1 to 4 eV, HSE06 missed the measured gap by 0.3 eV on average, and was up to about 1 eV too narrow in ionic ones.", "Coordinates of k are in the reciprocal axes of the conventional cell.", "The remaining notes are on the crystal's structure and ground state.", "The gap in r²SCAN+rVV10 is typically 20 to 30% too narrow, by our tests."], "values": {"refractive_index_at_long_wavelengths": 1.79, "electronic_permittivity": 3.21, "refractive_index_at_589_nm": 1.87, "refractive_index_at_589_nm_by_polarisation": {"at 30° from a": 1.47, "at 16° from c": 2.02, "along b": 2.06}, "birefringence_at_long_wavelengths": 0.498, "birefringence_at_589_nm": 0.599, "abbe_number": 12, "onset_of_direct_absorption_at_1_per_μm_eV": 3.48, "onset_above_band_gap_eV": 0.21, "onset_of_direct_absorption_at_10_per_μm_eV": 3.53, "direct_absorption_at_589_nm_per_μm": 0, "efficiency_of_an_ideal_solar_cell_0.5_μm_thick_by_direct_absorption_percent": 1.5}, "structure": {"cell": {"a": 3.493, "b": 13.997, "c": 8.88, "beta": 103.92}, "sites": [["Na", "2e", 0.0243, 0.25, 0.3265], ["C", "2e", 0.3023, 0.25, 0.7515], ["C", "4f", 0.194, 0.1689, 0.9878], ["C", "4f", 0.2605, 0.1647, 0.8403], ["O", "2e", 0.3603, 0.25, 0.6191], ["O", "4f", 0.1902, 0.0017, 0.8471], ["O", "4f", 0.4271, 0.6428, 0.6109], ["O", "4f", 0.4175, 0.061, 0.662], ["N", "2e", 0.1612, 0.25, 0.0629], ["N", "4f", 0.2899, 0.0707, 0.7796], ["H", "4f", 0.1724, 0.1027, 0.0484], ["H", "4f", 0.4594, 0.6477, 0.5055], ["H", "4f", 0.419, 0.5748, 0.6311]], "relaxed_in": "r²SCAN+rVV10", "starting_structure": "a measured one from the Crystallography Open Database"}, "ground_state": {"method": "r²SCAN+rVV10", "program": "dft", "energy_above_hull_meV_per_atom": 450, "magnetic_order": "none"}, "notes_on_the_results": {"notes": ["Every transition is moved up by 1.00 eV, which makes the least direct gap 3.30 eV, as in HSE06. That is also its band gap, to within 0.02 eV.", "The transition across r²SCAN+rVV10's least direct gap, at a point near k = (0.39, 0, −0.33), is forbidden or nearly so: its Kane energy 2|p|²/m is under 0.01 eV. The first transition at that point whose mean Kane energy is 1 eV or more lies 2.48 eV higher.", "Some polarisation reaches 1 per μm at 3.47 eV, and at 4.18 eV all of them do, a spread of 0.71 eV. The first polarisation lies along b and the last at 46° from a, 90° apart.", "Up to 10 eV, the mean ε₂, smoothed, has 6 peaks, of which the lowest in energy and the most prominent are 4.1 at 3.7 eV, 1.4 at 4.2 eV, 7.7 at 6.1 eV and 1.1 at 7.4 eV.", "The remaining notes are on the crystal's structure and ground state.", "Its volume ends 8% smaller than in the measured structure from which it began. The calculation leaves out thermal and zero-point expansion."]}, "run_times": {"this_property": ["HSE06 single point with band energies (44 atoms, 24 k-points, bands at 7 k-points): 54 s on 16 vCPUs (AMD EPYC).", "r²SCAN+rVV10 single point with independent-particle optics, 2 runs (44 atoms, 48 k-points): 25 s (1 k-point for the optics, 57 empty bands) and 6.5 min (104 empty bands) on 16 vCPUs (AMD EPYC).", "Together these used 2.1 vCPU-hours."]}}